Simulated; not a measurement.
{"formula": "C30H24N4", "space_group": "P-1", "property": "spin–orbit splittings at the band edges", "method": {"name": "r²SCAN with spin–orbit coupling", "program": "dft", "known_error": "In our tests on 11 semiconductors with no atom heavier than tellurium, r²SCAN's split-off energies were typically 5% under the measured ones (in Carrier and Wei, arXiv:cond-mat/0403409), while its gaps are usually too narrow, and its spin splittings have had only one test against measurement (Sakano et al., arXiv:1205.3005)."}, "notes": ["The bands, and so the gap, were made self-consistent with spin–orbit coupling, with no atom moved.", "The crystal has an inversion, which with time reversal keeps every level twofold, so no band's spins are split.", "Coordinates of k are in the reciprocal axes of the conventional cell."], "caution": "The crystal's structure or ground state is in some doubt; see the notes after the results.", "structure": {"cell": {"a": 5.182, "b": 10.574, "c": 11.271, "alpha": 65.96, "beta": 77.13, "gamma": 80.7}, "sites": [["C", "2i", 0.053, 0.2041, 0.2969], ["C", "2i", 0.052, 0.1156, 0.2302], ["C", "2i", 0.0903, 0.5343, 0.3653], ["C", "2i", 0.129, 0.9816, 0.7241], ["C", "2i", 0.1507, 0.4024, 0.5926], ["C", "2i", 0.1272, 0.8055, 0.5914], ["C", "2i", 0.2373, 0.4385, 0.4568], ["C", "2i", 0.2781, 0.3983, 0.8455], ["C", "2i", 0.322, 0.9938, 0.6097], ["C", "2i", 0.3209, 0.904, 0.542], ["C", "2i", 0.3702, 0.2977, 0.7913], ["C", "2i", 0.3753, 0.3923, 0.9531], ["C", "2i", 0.3484, 0.814, 0.0421], ["C", "2i", 0.4345, 0.7116, 0.9908], ["C", "2i", 0.4467, 0.8108, 0.1478], ["H", "2i", 0.1302, 0.0514, 0.7726], ["H", "2i", 0.1375, 0.4834, 0.8019], ["H", "2i", 0.2005, 0.2797, 0.2585], ["H", "2i", 0.1977, 0.1268, 0.1418], ["H", "2i", 0.1262, 0.7397, 0.5386], ["H", "2i", 0.1696, 0.5646, 0.2612], ["H", "2i", 0.2021, 0.8968, -0.0005], ["H", "2i", 0.3004, 0.4712, 0.9932], ["H", "2i", 0.4145, 0.232, 0.6412], ["H", "2i", 0.4274, 0.3932, 0.4225], ["H", "2i", 0.3572, 0.7144, 0.9079], ["H", "2i", 0.3758, 0.8892, 0.1892], ["N", "2i", 0.3031, 0.3004, 0.6789], ["N", "2i", 0.5012, 0.0879, 0.5663]], "relaxed_in": "r²SCAN+rVV10", "starting_structure": "a measured one from the Crystallography Open Database"}, "values": {"r²SCAN_gap_without_the_coupling_eV": 0.45, "r²SCAN_gap_with_the_coupling_eV": 0.45, "valence_top_at": "zone-boundary point k = (0.5, 0.5, 0)", "conduction_bottom_at": "zone-boundary point k = (0.5, 0.5, 0)", "valence_spin_splitting_meV": 0, "valence_spin_splitting_coefficient_α_eV_Å": 0, "conduction_spin_splitting_meV": 0, "conduction_spin_splitting_coefficient_α_eV_Å": 0}, "ground_state": {"method": "r²SCAN+rVV10", "program": "dft", "energy_above_hull_meV_per_atom": 177, "magnetic_order": "none"}, "notes_on_the_results": {"notes": ["Without the coupling, neither edge is a threefold level that lies clear of the other bands, so no split-off energy is given.", "The remaining notes are on the crystal's structure and ground state.", "Its volume ends 7% smaller than in the measured structure from which it began. The calculation leaves out thermal and zero-point expansion.", "In r²SCAN+rVV10, a gap as narrow as this crystal's is often half the real one, or less."]}, "run_times": {"this_property": ["r²SCAN single point, 2 runs (58 atoms): 11 s (24 k-points) and 27 s (84 k-points) on 16 vCPUs (Intel Xeon).", "r²SCAN single point with band energies, 2 runs (58 atoms, 48 k-points): 17 s (bands at 38 k-points) and 42 s (bands at 171 k-points) on 16 vCPUs.", "r²SCAN+SOC single point with band energies (58 atoms, 36 k-points, with a search for the band edges over many further k-points): 81 s on 16 vCPUs (Intel Xeon).", "Together these used 47 vCPU-minutes."]}}